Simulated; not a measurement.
{"formula": "Eu3Sb5O12", "space_group": "I-43m", "property": "Mössbauer parameters", "of": {"nucleus": "151Eu"}, "method": {"name": "r²SCAN", "program": "dft", "known_error": "In our tests its isomer shifts missed 26 measured ones by 1.3 mm/s on average, of a range of 14."}, "notes": ["The parameters are for atoms at rest. Velocities are for the γ ray of 21.54 keV. The coupling is eQVzz, for the ground level's tabulated quadrupole moment Q of +903 mb (Stone, IAEA, INDC(NDS)-0833, 2021).", "The isomer shift is against EuF₃, from the density at the nucleus by a straight line that is fitted to the measured shifts of 26 sites. It spreads the shifts of Eu(II) about half as widely again as they are measured. For Eu(III) it has held only in oxides and a fluoride. Beside Cl and Br, r²SCAN left that ion partly divalent, and its shift 4 mm/s too low. We haven't compared this nucleus's calculated couplings with measured ones.", "Spin–orbit coupling is left out, which can move the gradients at and beside Eu and Sb. In our tests it moved some heavy elements' by next to nothing, and Bi's in Bi₂Se₃ by over half.", "The gradients are those of the magnetic state, whose order, uneven filling of the orbitals or slight distortion can give a site a gradient or an asymmetry that the structure's symmetry forbids.", "The line was fitted to shifts from −13.6 to +0.8 mm/s, so one outside that range may be further off.", "The remaining notes are on the crystal's structure and ground state.", "r²SCAN puts Eu's filled 4f levels too high, which narrows the gap of a compound of divalent Eu or closes it, and its volume can be 5% too small. It also binds trivalent Eu too weakly, by about 0.6 eV for each Eu atom beyond its usual error, in our test against measurement.", "Beside the open 4f shell of trivalent Ce, Eu or Yb, the gap in r²SCAN usually opens at the 4f levels, and was 4 to 8 times too narrow in our tests on five oxides.", "r²SCAN can choose the wrong magnetic order, or give one to a crystal that really has none."], "caution": "The crystal's structure or ground state is in some doubt; see the notes after the results.", "values": {"sites": {"Eu": {"isomer_shift_mm_per_s": 1.2, "quadrupole_coupling_mm_per_s": null}}}, "structure": {"cell": {"a": 10.908}, "sites": [["Eu", "12d", 0.25, 0.5, 0], ["Sb", "8c", 0.245, 0.245, 0.245], ["Sb", "12e", 0.2801, 0, 0], ["O", "24g", 0.0995, 0.0995, 0.392], ["O", "24g", 0.1381, 0.1381, 0.664]], "relaxed_in": "r²SCAN", "starting_structure": "a calculated one from the Materials Project"}, "ground_state": {"method": "r²SCAN", "program": "dft", "energy_above_hull_meV_per_atom": 14, "magnetic_order": "ferromagnetic", "kind_of_order_is_decided_in_this_method": false}, "notes_on_the_results": {"notes": ["At Eu the calculation gives a quadrupole coupling eQVzz of −28.13 mm/s, from Vzz = −22.4 along ⟨100⟩ and η = 0, with Vzz in 10²¹ V/m².", "No quadrupole coupling is given as a value, since the f shell isn't half full, and this calculation can't be relied on for which of its orbitals are filled.", "No hyperfine field is given, since in our tests at Eu and Gd its contact part was 3 to 8 times the whole measured field.", "The remaining notes are on the crystal's structure and ground state.", "Its Eu has a moment of about 6 μB, which marks it as trivalent, or nearly so. The real trivalent ion has no moment in its ground state, since its orbital moment, which is left out here, cancels its spin. r²SCAN also puts its one empty majority-spin 4f level at or just above the Fermi level, which closes any real gap or makes it far too narrow.", "The magnetic order is undecided, since the lowest states are too close to rank with confidence.", "The ground state's band edges weren't searched for again with spin–orbit coupling, so its gap with that may be too wide."]}, "run_times": {"this_property": ["r²SCAN single point with electric field gradients (40 atoms, 4×4×4 k-mesh, spin-polarised): 90 s on 16 vCPUs (AMD EPYC)."]}}